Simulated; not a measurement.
{"formula": "CsRbTiS3", "space_group": "C2/m", "property": "spin–orbit splittings at the band edges", "method": {"name": "r²SCAN with spin–orbit coupling", "program": "dft", "known_error": "In our tests on 11 semiconductors with no atom heavier than tellurium, r²SCAN's split-off energies were typically 5% under the measured ones (in Carrier and Wei, arXiv:cond-mat/0403409), while its gaps are usually too narrow, and its spin splittings have had only one test against measurement (Sakano et al., arXiv:1205.3005)."}, "notes": ["The bands, and so the gap, were made self-consistent with spin–orbit coupling, with no atom moved.", "The crystal has an inversion, which with time reversal keeps every level twofold, so no band's spins are split.", "Coordinates of k are in the reciprocal axes of the conventional cell.", "The remaining notes are on the crystal's structure and ground state.", "The gap in r²SCAN+rVV10 is typically 20 to 30% too narrow, by our tests."], "structure": {"cell": {"a": 13.697, "b": 7.039, "c": 9.911, "beta": 125.55}, "sites": [["Cs", "4i", 0.1949, 0, 0.8185], ["Rb", "4i", 0.4198, 0, 0.6442], ["Ti", "4i", 0.1191, 0, 0.1834], ["S", "4g", 0, 0.2442, 0], ["S", "4i", 0.1203, 0, 0.4061], ["S", "4i", 0.3013, 0, 0.2423]], "relaxed_in": "r²SCAN+rVV10", "starting_structure": "a guess, made by putting other elements into another crystal's structure, and relaxing or resizing it with learned potentials"}, "values": {"r²SCAN_gap_without_the_coupling_eV": 1.75, "r²SCAN_gap_with_the_coupling_eV": 1.75, "valence_top_at": "near k = (1, 0.08, 0)", "conduction_bottom_at": "Γ", "valence_spin_splitting_meV": 0, "valence_spin_splitting_coefficient_α_eV_Å": 0, "conduction_spin_splitting_meV": 0, "conduction_spin_splitting_coefficient_α_eV_Å": 0}, "ground_state": {"method": "r²SCAN+rVV10", "program": "dft", "energy_above_hull_meV_per_atom": 23, "magnetic_order": "none"}, "notes_on_the_results": {"notes": ["Without the coupling, neither edge is a threefold level that lies clear of the other bands, so no split-off energy is given."]}, "run_times": {"this_property": ["r²SCAN single point, 2 runs (12 atoms): 9 s (30 k-points) and 22 s (108 k-points) on 4 vCPUs (Intel Xeon).", "r²SCAN single point with band energies (12 atoms, 30 k-points, bands at 62 k-points): 6 s on 16 vCPUs (AMD EPYC).", "r²SCAN single point with band energies (12 atoms, 30 k-points, bands at 21 k-points): 16 s on 4 vCPUs (Intel Xeon).", "r²SCAN+SOC single point with band energies (12 atoms, 30 k-points, with a search for the band edges over many further k-points): 22 s on 16 vCPUs (Intel Xeon).", "Together these used 11 vCPU-minutes."]}}